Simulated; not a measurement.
{"formula": "Cu2GaAlSe4", "space_group": "I-4", "property": "lattice thermal conductivity", "of": {"temperature_K": 300}, "method": {"name": "the phonons' Boltzmann equation with three-phonon, four-phonon and isotope scattering, and wave-like tunnelling between branches, on forces from r²SCAN", "program": "The DFT code, phono3py 4.13 and FourPhonon 1.3, with our own scripts for the force constants", "known_error": "In our test of r²SCAN near 300 K on 44 crystals that are bonded in three dimensions, it lay typically 13% above single crystals' measured values and 50% above polycrystals', and one in ten was off by a factor of 2."}, "notes": ["Ga and Al are ordered here on sites with like surroundings, over which a real sample may mix them at random. The conductivity is the ordered model's. Scattering by disorder is left out, so the disordered alloy's may be several times lower, above all where it mixes unlike masses.", "The conductivity is a mean over directions, for the perfect lattice as it is at 0 K, whether or not that survives to this temperature.", "The force constants were fitted to the forces in 178 randomly displaced supercells, with Born charges found by perturbation theory with r²SCAN.", "The strongest bonds set the cubic forces' share, which says little of a loosely held atom.", "The carriers' medians are weighted by the heat that each mode carries, and that of the free path needn't be the product of the other two. These medians follow whichever modes still carry the heat, so more scattering can raise them.", "Branches are counted from the lowest at each wavevector.", "The phonons' mesh has 1,210 wavevectors, and a listed mode's share of the heat is that of all its equivalent wavevectors together. The modes nearest Γ also stand for the longer waves that the mesh misses, so their shares, and those of the lowest frequencies, depend on the mesh. The four-phonon rates are sampled at random, so the lifetime and share of a mode that is scattered mostly that way can be far off.", "Tunnelling between branches is in the conductivity, and is left out of the shares of the heat and of the medians.", "The grains' walls are taken to scatter every phonon. The values by axis within one grain have the bulk crystal's tunnelling.", "An element's sites are numbered in the order in which the structure lists them.", "Wavevectors q are in the reciprocal axes of the conventional cell.", "The remaining notes are on the crystal's structure and ground state.", "r²SCAN puts Cu's and Ag's filled d levels too high, so such a compound's gap is typically 0.6 to 1.1 eV too narrow, and can close."], "structure": {"cell": {"a": 5.603, "c": 11.068}, "sites": [["Cu", "2a", 0, 0, 0], ["Cu", "2c", 0, 0.5, 0.25], ["Ga", "2b", 0, 0, 0.5], ["Al", "2d", 0, 0.5, 0.75], ["Se", "8g", 0.2483, 0.2494, 0.8741]], "relaxed_in": "r²SCAN", "starting_structure": "a calculated one from the Materials Project"}, "values": {"conductivity_W_per_m_K": 6.7, "conductivity_by_axis_W_per_m_K": {"a": 6.7, "b": 6.7, "c": 6.8}, "isotopically_pure_conductivity_W_per_m_K": 6.8, "conductivity_in_100_nm_grains_W_per_m_K": 2.6, "conductivity_by_axis_within_one_100_nm_grain_W_per_m_K": {"a": 2.7, "b": 2.7, "c": 2.5}, "frequency_below_which_heat_is_carried_in_100_nm_grains_cm-1": {"50%": 47, "90%": 97}, "percent_of_heat_by_the_lowest_three_branches_in_100_nm_grains": 76, "lattice_thermal_diffusivity_mm2_per_s": 3.8, "isochoric_heat_capacity_MJ_per_m3_K": 1.78, "heat_carriers": {"median_free_path_nm": 240, "median_speed_km_per_s": 2.5, "median_lifetime_ps": 71, "percent_of_heat_capacity_that_carries_half_the_heat": 0.26}, "frequency_below_which_heat_is_carried_cm-1": {"50%": 29, "90%": 62}, "percent_of_heat_by_frequency_cm-1": {"0 to 20": 26, "20 to 30": 27, "30 to 40": 16, "40 to 50": 12, "50 to 60": 8, "60 to 70": 2, "70 to 80": 3, "80 to 90": 1, "over 90": 4}, "percent_of_heat_by_branch": {"1": 38, "2": 33, "3": 20, "4": 1, "5": 2, "6": 1, "7 to 24": 5}, "modes_that_carry_the_most_heat": [{"branch": 2, "at": "q = (1/11, 0, 0)", "equivalent_wavevectors": 4, "frequency_cm-1": 15, "speed_km_per_s": 2.8, "lifetime_ps": 460, "percent_of_heat": 7.2}, {"branch": 1, "at": "q = (1/11, 0, 0)", "equivalent_wavevectors": 4, "frequency_cm-1": 15, "speed_km_per_s": 2.7, "lifetime_ps": 360, "percent_of_heat": 5.4}, {"branch": 3, "at": "q = (1/11, 0, 0)", "equivalent_wavevectors": 4, "frequency_cm-1": 23, "speed_km_per_s": 4.3, "lifetime_ps": 140, "percent_of_heat": 5.3}, {"branch": 1, "at": "q = (1/11, 0, 1/5)", "equivalent_wavevectors": 8, "frequency_cm-1": 16, "speed_km_per_s": 1.9, "lifetime_ps": 350, "percent_of_heat": 4.8}, {"branch": 3, "at": "q = (1/11, 0, 1/5)", "equivalent_wavevectors": 8, "frequency_cm-1": 38, "speed_km_per_s": 4.5, "lifetime_ps": 54, "percent_of_heat": 4.2}, {"branch": 2, "at": "q = (1/11, 1/11, 1/5)", "equivalent_wavevectors": 8, "frequency_cm-1": 22, "speed_km_per_s": 2.2, "lifetime_ps": 200, "percent_of_heat": 3.2}, {"branch": 3, "at": "q = (0, 0, 1/5)", "equivalent_wavevectors": 2, "frequency_cm-1": 26, "speed_km_per_s": 4.3, "lifetime_ps": 140, "percent_of_heat": 3.1}, {"branch": 2, "at": "q = (1/11, 0, 1/5)", "equivalent_wavevectors": 8, "frequency_cm-1": 23, "speed_km_per_s": 2.8, "lifetime_ps": 99, "percent_of_heat": 3.0}], "heat_capacity_weighted_anharmonic_linewidth_percent_of_frequency": 1.7, "cubic_forces_at_classical_thermal_displacements_percent_of_harmonic": 20, "four_phonon_percent_of_heat_carrying_phonons_scattering": 15, "tunnelling_percent_of_conductivity": 1}, "ground_state": {"method": "r²SCAN", "program": "dft", "energy_above_hull_meV_per_atom": 1, "magnetic_order": "none"}, "notes_on_the_results": {"notes": ["The conductivity would be 19% higher without four-phonon scattering, and 1% lower in the relaxation-time approximation.", "Our own correction for the longest sound waves, which phono3py's mesh samples poorly, gives 19% of the conductivity.", "Tunnelling isn't calculated again for the mean values without four-phonon scattering, with one isotope of each element and in grains, but is held at 0.10 W/(m K).", "By the fitted force constants, the lowest optical mode at Γ is 65 cm⁻¹, moving the atoms mostly perpendicular to c, with 57% of its kinetic energy on Cu (31% on Cu2 and 26% on Cu1) and 38% on Se; and the lowest mode of the waves that double the cell, at q = (1/2, 1/2, 0), is 52 cm⁻¹, with 50% of its kinetic energy on Cu (29% on Cu2 and 21% on Cu1) and 44% on Se.", "A separate calculation of its harmonic spectrum, by frozen waves, found no imaginary mode at its own wavevectors."]}, "run_times": {"this_property": ["Drawing of randomly displaced supercells: 2 s on 4 vCPUs (AMD EPYC).", "r²SCAN single point, 68 runs: from 9 s (40 atoms, 9 k-points) to 33 s (40 atoms, 24 k-points) on 16 vCPUs, summing to 17 min.", "r²SCAN single point, 114 runs: from 16 s (24 atoms, 12 k-points) to 50 s (32 atoms, 12 k-points) on 4 vCPUs (AMD EPYC), summing to 61 min.", "r²SCAN DFPT permittivity and Born charges with their ground state (8 atoms, 128 k-points, 432-point k-mesh for the density and further k-points of its own for the field's response): 2.7 min on 4 vCPUs (Intel Xeon 6975P-C).", "phono3py and FourPhonon, phonon Boltzmann transport with three-phonon scattering and randomly sampled four-phonon processes, after a fit of force constants to given forces (8 atoms, 1,210 three-phonon q-points): 5.3 min on 16 vCPUs (AMD EPYC).", "Together these used 10 vCPU-hours."]}}